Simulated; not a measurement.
{"property": "how strain changes a hop's barrier", "host": "rock-salt TaC", "formula": "TaC", "defect": "In on a site of Ta paired with a vacancy of Ta", "symbol": "In_Ta–v_Ta", "method": "Plane-wave PAW DFT, in a supercell of 128 sites with 4×4×4 k-points, Methfessel–Paxton smearing of 0.2 eV and the defect's own symmetry, at 0 K and without vibrations, dispersion or spin–orbit coupling. The starts are the lowest form and the highest saddle of the lowest path for long-range travel that a search with elastic bands had found in r²SCAN, without strain and with an older build. That path keeps the vacancy within 4.5 Å of the guest. PBEsol relaxed the atoms to 0.005 eV/Å without strain, and to 0.01 at each strain of the series. The saddle, to twice those forces, came from a minimum-mode search on 2×2×2 k-points that tested its curvature and order once but not its ends, and was mostly followed by relaxations across that mode and our own Newton steps along it. r²SCAN and RPBE each moved the atoms again, without strain. Each method has its own lattice and elastic constants, and its cutoff's middle is 390 eV in PBEsol, 450 eV in r²SCAN and 390 eV in RPBE. Each relaxed cell was searched for lower electronic states of that symmetry. A strained one starts from the unstrained structure and magnetic order, so another form may come lower under strain. Dipoles come from the stress less the perfect supercell's, averaged over the defect's own symmetry.", "known_error": "This kind missed its check against measurements. The main methods missed five measured migration volumes, all small and four of them in metals, by 93% of their mean size on average, and one in its sign. PBEsol came within 15% on average of ten activation volumes of diffusion in Cu, Ag, Au and Al, but those are mostly the vacancy's formation. Five interstitials' anisotropies at rest in bcc metals came within 4% on average, though four were measured only as one range. No compound or saddle's anisotropy was checked. The k-mesh suits the barrier and the migration volume, in which its error mostly cancels, but is coarse for each state's own relaxation volume and dipole. ", "definitions": "Strain and stress are positive in tension. The conventional cell's a lies along x and its b in the plane of x and y, and tensors are listed as xx, yy, zz, yz, xz and xy. The elastic dipole is minus the formation energy's slope in the strain, with the atoms' chemical potentials fixed. The relaxation volume is that energy's slope in the pressure, where 1 Å³ is 6.24 meV/GPa. It's the crystal's change of volume at a fixed number of sites. An atom's listed neighbours are only its nearest, and may leave out bonds that are over about a tenth longer. So these volumes and the series leave out the new site that a vacancy's atom may take elsewhere, which its formation volume and enthalpy would include. The barrier is the saddle's energy over the lowest form's, which needn't lie beside it, and leaves out the defect's formation. The migration dipole is the saddle's less the mean over the lowest form's orientations, and a positive migration volume means that pressure raises the barrier. Under biaxial strain the crystal is a film on the named plane with a free face, and under uniaxial stress a bar along the named direction with free sides, both by linear elasticity. Slopes are for the printed orientation under each equivalent plane or direction. The series takes at each sign the one that lowers the energy most, as if the defect could turn, and does so for the form and the saddle separately, so it gives the easiest copy of this hop, which needn't be enough for long-range travel. The barrier's slopes hold only while a strain splits the lowest form's orientations by less than kT.", "notes": ["Another form lay within 0.15 eV of the lowest, and could fall below it under strain.", "The series changes the barrier by more than the margin at which the search met another path's top. No such rival was strained, so at the larger strains this needn't be the barrier to travel."], "host_crystal": {"space_group": "Fm-3m", "a_b_c_Å": {"PBEsol": [4.439, 4.439, 4.439], "r²SCAN": [4.462, 4.462, 4.462], "RPBE": [4.495, 4.495, 4.495]}, "volume_per_atom_Å3": {"PBEsol": 10.93, "r²SCAN": 11.1, "RPBE": 11.36}, "bulk_modulus_GPa": {"PBEsol": 341, "r²SCAN": 336, "RPBE": 310}, "elastic_constants_in_PBEsol_GPa": {"C11": 774, "C12": 125, "C44": 185}}, "lowest_form": {"structure_in_PBEsol": {"point_group_within_0.04_Å": "4mm", "in_words": "One In has 6 C at 2.26 to 2.30 Å, and lies on a site of Ta, which in the perfect crystal has 6 neighbours at a mean 2.22 Å. A site of Ta, which in the perfect crystal has 6 neighbours at a mean 2.22 Å, is empty, with 6 C at 2.15 to 2.25 Å from its middle.", "nearest_atoms_Å": ["In 0.00 0.00 -2.21", "C 0.00 0.00 0.06", "C -2.25 0.00 2.21", "C 0.00 2.25 2.21", "C 0.00 -2.25 2.21", "C 0.00 0.00 4.45", "C 2.25 0.00 2.21", "C 2.29 0.00 -2.24", "C 0.00 -2.29 -2.24", "C 0.00 0.00 -4.51", "C 0.00 2.29 -2.24", "C -2.29 0.00 -2.24"]}, "Bader_charges_and_volumes_in_PBEsol": "In +1.35 e and 11.4 Å³; the perfect host's C -1.86 e and 10.9 Å³; the perfect host's Ta +1.86 e and 10.9 Å³", "elastic_dipole_eV": {"PBEsol": [3.7, 3.7, 1.1, 0.0, 0.0, 0.0], "r²SCAN": [4.7, 4.7, 2.1, 0.0, 0.0, 0.0], "RPBE": [4.6, 4.6, 2.1, 0.0, 0.0, 0.0]}, "relaxation_volume_Å3": {"PBEsol": 1.3, "r²SCAN": 1.8, "RPBE": 1.9}}, "saddle": {"structure_in_PBEsol": {"point_group_within_0.04_Å": "m", "in_words": "One In has 5 C at 2.16 to 2.35 Å, and lies 0.26 Å from a site of Ta, which in the perfect crystal has 6 neighbours at a mean 2.22 Å. One Ta lies between the sites, with 2 C at 1.97 Å and 2 C at 2.23 Å. A site of Ta, which in the perfect crystal has 6 neighbours at a mean 2.22 Å, is empty, with 4 C at 2.09 to 2.25 Å and 2 C at 2.44 to 2.50 Å from its middle. A site of Ta, which in the perfect crystal has 6 neighbours at a mean 2.22 Å, is empty, with 4 C at 2.09 to 2.25 Å and 2 C at 2.44 to 2.49 Å from its middle. The host's other largest moves are C by 0.39 Å and C by 0.31 Å.", "nearest_atoms_Å": ["In -0.92 -1.69 0.92", "Ta 0.29 0.29 -0.29", "C -1.05 0.84 1.05", "C 1.65 0.73 -1.65", "C 1.39 -1.39 0.68", "C -0.68 -1.39 -1.39", "C -0.79 -3.85 0.79", "C 1.41 2.87 0.78", "C -0.78 2.87 -1.41", "C -0.80 -1.51 3.13", "C -3.13 -1.51 0.80", "C 3.67 0.70 0.78", "C -0.78 0.70 -3.67", "C 1.42 0.71 3.04", "C -3.04 0.71 -1.42"]}, "Bader_charges_and_volumes_in_PBEsol": "In +1.23 e and 11.4 Å³; Ta +1.83 e and 12.5 Å³", "elastic_dipole_eV": {"PBEsol": [24.0, 5.6, 24.0, 1.7, -12.1, -1.7], "r²SCAN": [25.0, 10.3, 25.0, 1.4, -12.2, -1.4], "RPBE": [24.4, 9.2, 24.4, 1.5, -11.6, -1.5]}, "relaxation_volume_Å3": {"PBEsol": 8.4, "r²SCAN": 9.6, "RPBE": 10.0}}, "hop": {"largest_moves_between_its_ends": "Ta by (2.2, 0.0, 2.2) Å", "barrier_eV": {"PBEsol": 5.4, "r²SCAN": 5.24, "RPBE": 5.04}, "migration_dipole_eV": {"PBEsol": [21.2, 2.7, 21.2, 1.7, -12.1, -1.7], "r²SCAN": [21.2, 6.5, 21.2, 1.4, -12.2, -1.4], "RPBE": [20.6, 5.4, 20.6, 1.5, -11.6, -1.5]}, "migration_volume_Å3": {"PBEsol": 7.1, "r²SCAN": 7.8, "RPBE": 8.0}, "slopes_of_the_barrier": {"meV_per_%_of_biaxial_strain": {"(0 0 1), (1 0 0)": {"PBEsol": -170, "r²SCAN": -201, "RPBE": -188}, "(0 1 0)": {"PBEsol": -415, "r²SCAN": -400, "RPBE": -393}}, "meV_per_%_of_strain_under_uniaxial_stress": {"[1 0 0], [0 0 1]": {"PBEsol": -179, "r²SCAN": -170, "RPBE": -167}, "[0 1 0]": {"PBEsol": 32, "r²SCAN": -1, "RPBE": 7}}}, "classical_rates_with_an_assumed_prefactor_of_1e13_per_s": {"at_400_°C": {"log10_of_hops_per_s": {"PBEsol": -27.5, "r²SCAN": -26.2, "RPBE": -24.8}, "factor_at_1_GPa_of_pressure": {"PBEsol": 0.47, "r²SCAN": 0.43, "RPBE": 0.42}, "range_of_the_methods_in_decades": 2.7}}}, "agreement_of_the_methods": "Each of the defect's volumes and slopes has 3 methods. Of the 7 that aren't close to zero, they differ on the sign of 1 (the uniaxial slope for the barrier on [0 1 0]), and their range is a median 15% of the largest size.", "series_in_PBEsol": {"hydrostatic_pressure": {"volume_change_%": [-1.5, 0.0, 1.5], "pressure_GPa": [5.29, 0.0, -4.95], "lowest_form": {"mean_distance_from_In_to_its_6_nearest_C_Å": [2.278, 2.29, 2.303], "mean_distance_from_an_empty_site_of_Ta_to_its_neighbours_Å": [2.213, 2.231, 2.249]}, "saddle": {"mean_distance_from_In_to_its_5_nearest_C_Å": [2.246, 2.258, 2.27], "mean_distance_from_an_empty_site_of_Ta_to_its_neighbours_less_any_that_has_left_its_site_Å": [2.266, 2.283, 2.299]}, "barrier_eV": [5.627, 5.405, 5.176]}, "biaxial_strain_on_(0 0 1)_unless_another_is_named": {"strain_%": [-2.0, -1.0, 0.0, 1.0, 2.0], "stress_GPa": [-19.39, -9.12, 0.0, 8.07, 15.18], "volume_change_per_unit_strain": 1.68, "lowest_form": {"plane": ["(0 1 0)", "(0 1 0)", null, "(0 0 1)", "(0 0 1)"], "mean_distance_from_In_to_its_6_nearest_C_Å": [2.266, 2.278, 2.29, 2.306, 2.322], "mean_distance_from_an_empty_site_of_Ta_to_its_neighbours_Å": [2.191, 2.212, 2.231, 2.253, 2.274]}, "saddle": {"plane": ["(0 0 1)", "(0 0 1)", null, "(0 1 0)", "(0 1 0)"], "mean_distance_from_In_to_its_5_nearest_C_Å": [2.243, 2.25, 2.258, 2.281, 2.305], "mean_distance_from_an_empty_site_of_Ta_to_its_neighbours_less_any_that_has_left_its_site_Å": [2.244, 2.264, 2.283, 2.301, 2.319]}, "barrier_eV": [5.62, 5.551, 5.405, 5.012, 4.618]}, "uniaxial_stress_along_[1 0 0]_unless_another_is_named": {"strain_%": [-1.0, 0.0, 1.0], "stress_GPa": [-7.78, 0.0, 7.0], "volume_change_per_unit_strain": 0.72, "lowest_form": {"direction": ["[0 0 1]", null, "[1 0 0]"], "mean_distance_from_In_to_its_6_nearest_C_Å": [2.286, 2.29, 2.297], "mean_distance_from_an_empty_site_of_Ta_to_its_neighbours_Å": [2.224, 2.231, 2.241]}, "saddle": {"direction": ["[0 1 0]", null, "[1 0 0]"], "mean_distance_from_In_to_its_5_nearest_C_Å": [2.261, 2.258, 2.268], "mean_distance_from_an_empty_site_of_Ta_to_its_neighbours_less_any_that_has_left_its_site_Å": [2.274, 2.283, 2.29]}, "barrier_eV": [5.37, 5.405, 5.225]}}, "run_times": ["PBEsol relaxation and search for lower states of the perfect supercell, in the DFT code (128 atoms): 167 s on 32 vCPUs (AMD EPYC).", "PBEsol relaxation and search for lower states, in the DFT code (127 atoms): 1,035 s on 32 vCPUs (Intel Xeon).", "PBEsol relaxations and searches for lower states under strain of the perfect supercell, in the DFT code, 6 runs (128 atoms): 523 to 2,803 s each on 32 vCPUs (AMD EPYC, Intel Xeon).", "PBEsol relaxations and searches for lower states under strain, in the DFT code, 3 runs (127 atoms): 1,214 to 3,033 s each on 32 vCPUs (AMD EPYC, Intel Xeon).", "PBEsol saddle search, in the DFT code (127 atoms): 492 s on 32 vCPUs (AMD EPYC).", "PBEsol saddle search and search for lower states, in the DFT code (127 atoms): 1,057 s on 32 vCPUs (AMD EPYC).", "PBEsol saddle searches and searches for lower states under strain, in the DFT code, 3 runs (127 atoms): 3,215 to 5,010 s each on 32 vCPUs (AMD EPYC).", "PBEsol saddle searches and searches for lower states under strain, in the DFT code, in which at least one calculation stopped for want of memory, 2 runs (127 atoms): 556 to 1,341 s each on 32 vCPUs (AMD EPYC).", "r²SCAN relaxation and search for lower states of the perfect supercell, in the DFT code (128 atoms): 275 s on 32 vCPUs (Intel Xeon).", "r²SCAN relaxation and search for lower states, in the DFT code (127 atoms): 1,499 s on 32 vCPUs (AMD EPYC 9755).", "r²SCAN saddle search and search for lower states, in the DFT code (127 atoms): 2,833 s on 32 vCPUs (AMD EPYC 9755).", "RPBE relaxation and search for lower states of the perfect supercell, in the DFT code (128 atoms): 136 s on 32 vCPUs (AMD EPYC).", "RPBE relaxation and search for lower states, in the DFT code (127 atoms): 710 s on 32 vCPUs (AMD EPYC 9755).", "RPBE saddle search and search for lower states, in the DFT code (127 atoms): 1,392 s on 32 vCPUs (AMD EPYC 9755)."]}